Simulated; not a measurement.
{"formula": "Tl2AgScF6", "space_group": "Fm-3m", "property": "band gap", "method": {"name": "HSE06, without phonons or spin–orbit coupling, but for the values that name the coupling", "program": "dft", "known_error": "In our tests on ten halides of Tl or Pb, HSE06 without spin–orbit coupling missed the measured gap by 0.3 eV on average, either way."}, "notes": ["The change that spin–orbit coupling makes to the gap is from HSE06 made self-consistent with it.", "In our tests on five halides of Tl or Pb, HSE06's gap with the coupling was 0.4 to 1.0 eV narrower than the measured one.", "The remaining notes are on the crystal's structure and ground state.", "The crystal lies 7 meV per atom above another structure of this formula, one from OQMD in space group I4/m."], "structure": {"cell": {"a": 8.803}, "sites": [["Tl", "8c", 0.25, 0.25, 0.25], ["Ag", "4a", 0, 0, 0], ["Sc", "4b", 0.5, 0.5, 0.5], ["F", "24e", 0.2718, 0, 0]], "relaxed_in": "r²SCAN", "starting_structure": "a calculated one from the Alexandria database"}, "values": {"band_gap_eV": 4.16, "gap_type": "indirect", "valence_top_at": "L", "conduction_bottom_at": "X", "least_direct_gap_eV": 4.4, "least_direct_gap_at": "X", "band_gap_with_spin_orbit_eV": 3.92, "least_direct_gap_with_spin_orbit_eV": 4.15}, "ground_state": {"method": "r²SCAN", "program": "dft", "energy_above_hull_meV_per_atom": 7, "band_gap_eV": 2.78, "band_gap_with_spin_orbit_eV": 2.55, "magnetic_order": "none"}, "run_times": {"this_property": ["HSE06 single point (10 atoms, 4×4×4 k-mesh): 5 s on 16 vCPUs (AMD EPYC).", "HSE06 single point with band energies (10 atoms, 3×3×3 k-mesh, bands at 2 k-points): 5 s on 16 vCPUs (AMD EPYC).", "HSE06+SOC single point with band energies (10 atoms, 3×3×3 k-mesh, bands at 2 k-points): 60 s on 16 vCPUs (Intel Xeon).", "Together these used 19 vCPU-minutes."]}}